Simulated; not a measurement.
{"series": "The ions of VCp₂₋ₙ(OH)ₙ, in the gas", "what_changes": "the number of Cp ligands that OH replaces, n", "about": "These values are gathered from the members' own records, and the series may have further members that aren't given here. A pair of members is compared in the methods that have both. The methods disagree on it if two put it in opposite orders, each by more than any stated margin, and it's otherwise too close to tell if one is within that margin. Signs are counted likewise. A percentage is null where the mean size is within the margin. Agreement between methods doesn't show that they're right.", "quantities": [{"quantity": "the vertical ionisation energy, in eV", "methods_and_checks": ["Single points in PySCF, in a triple-zeta basis with diffuse functions (quadruple zeta for CCSD(T)), on ωB97X-D3(BJ) structures, with a shared spin–orbit shift and, unless the value is vertical, zero-point energy. A member may never have been made. The check that follows covers only the members that are marked as within it. On 24 measured vertical ionisation energies of transition metals' compounds (d⁰ and d¹⁰ halides and oxides, metallocenes and two carbonyls), ωB97M-V is off by a mean of 0.22 eV (2.3%), which passes the limit of 5% that was set beforehand, as do its trends."], "members": [{"member": "VCp2", "note": "It's within the check.", "ωB97M-V": 6.73, "PBE0-D3(BJ)": 6.72, "r²SCAN-D4": 6.72, "B2GP-PLYP-D3(BJ)": 6.57}, {"member": "VCp(OH)", "ωB97M-V": 7.05, "PBE0-D3(BJ)": 7.02, "r²SCAN-D4": 7.07, "B2GP-PLYP-D3(BJ)": 6.96, "CCSD(T)": 7.08}, {"member": "V(OH)2", "ωB97M-V": 7.76, "PBE0-D3(BJ)": 7.81, "r²SCAN-D4": 7.84, "B2GP-PLYP-D3(BJ)": 7.77, "CCSD(T)": 7.84}], "agreement": {"margin": 0.05, "all methods": {"on_each_member's_sign": {"agree": 3, "disagree": 0}, "on_each_pair's_order": {"agree": 3, "disagree": 0}}, "PBE0-D3(BJ) against ωB97M-V": {"on_each_member's_sign": {"agree": 3, "disagree": 0}, "on_each_pair's_order": {"agree": 3, "disagree": 0}, "mean_difference": 0.00333, "mean_absolute_difference_as_percent_of_the_mean_size": 0.4, "mean_absolute_difference_in_changes_between_members_as_percent_of_their_mean_size": 7.8}, "r²SCAN-D4 against ωB97M-V": {"on_each_member's_sign": {"agree": 3, "disagree": 0}, "on_each_pair's_order": {"agree": 3, "disagree": 0}, "mean_difference": 0.03, "mean_absolute_difference_as_percent_of_the_mean_size": 0.5, "mean_absolute_difference_in_changes_between_members_as_percent_of_their_mean_size": 8.7}, "B2GP-PLYP-D3(BJ) against ωB97M-V": {"on_each_member's_sign": {"agree": 3, "disagree": 0}, "on_each_pair's_order": {"agree": 3, "disagree": 0}, "mean_difference": -0.08, "mean_absolute_difference_as_percent_of_the_mean_size": 1.2, "mean_absolute_difference_in_changes_between_members_as_percent_of_their_mean_size": 16.5}, "CCSD(T) against ωB97M-V": {"on_each_member's_sign": {"agree": 2, "disagree": 0}, "on_each_pair's_order": {"agree": 1, "disagree": 0}, "mean_difference": 0.055, "mean_absolute_difference_as_percent_of_the_mean_size": 0.7, "mean_absolute_difference_in_changes_between_members_as_percent_of_their_mean_size": 7.0}}}, {"quantity": "the adiabatic ionisation energy, in eV", "methods_and_checks": ["Single points in PySCF, in a triple-zeta basis with diffuse functions (quadruple zeta for CCSD(T)), on ωB97X-D3(BJ) structures, with a shared spin–orbit shift and, unless the value is vertical, zero-point energy. A member may never have been made. Each ion has the lowest form that any start reached. Other isomers weren't searched for, and may lie lower. The check that follows covers only the members that are marked as within it. On 23 measured adiabatic ionisation energies of transition metals' compounds (small oxides, carbonyls, Cp compounds and three monofluorides), ωB97M-V is off by a mean of 0.22 eV (2.9%), which passes the limit of 5% that was set beforehand, as do its trends."], "members": [{"member": "VCp2", "note": "It's within the check.", "ωB97M-V": 6.7, "PBE0-D3(BJ)": 6.63, "r²SCAN-D4": 6.58, "B2GP-PLYP-D3(BJ)": 6.54}, {"member": "VCp(OH)", "ωB97M-V": 6.91, "PBE0-D3(BJ)": 6.87, "r²SCAN-D4": 6.92, "B2GP-PLYP-D3(BJ)": 6.84, "CCSD(T)": 6.94}, {"member": "V(OH)2", "ωB97M-V": 7.57, "PBE0-D3(BJ)": 7.6, "r²SCAN-D4": 7.68, "B2GP-PLYP-D3(BJ)": 7.59, "CCSD(T)": 7.66}], "agreement": {"margin": 0.05, "all methods": {"on_each_member's_sign": {"agree": 3, "disagree": 0}, "on_each_pair's_order": {"agree": 3, "disagree": 0}}, "PBE0-D3(BJ) against ωB97M-V": {"on_each_member's_sign": {"agree": 3, "disagree": 0}, "on_each_pair's_order": {"agree": 3, "disagree": 0}, "mean_difference": -0.0267, "mean_absolute_difference_as_percent_of_the_mean_size": 0.7, "mean_absolute_difference_in_changes_between_members_as_percent_of_their_mean_size": 11.5}, "r²SCAN-D4 against ωB97M-V": {"on_each_member's_sign": {"agree": 3, "disagree": 0}, "on_each_pair's_order": {"agree": 3, "disagree": 0}, "mean_difference": 0.0, "mean_absolute_difference_as_percent_of_the_mean_size": 1.1, "mean_absolute_difference_in_changes_between_members_as_percent_of_their_mean_size": 26.4}, "B2GP-PLYP-D3(BJ) against ωB97M-V": {"on_each_member's_sign": {"agree": 3, "disagree": 0}, "on_each_pair's_order": {"agree": 3, "disagree": 0}, "mean_difference": -0.07, "mean_absolute_difference_as_percent_of_the_mean_size": 1.2, "mean_absolute_difference_in_changes_between_members_as_percent_of_their_mean_size": 20.7}, "CCSD(T) against ωB97M-V": {"on_each_member's_sign": {"agree": 2, "disagree": 0}, "on_each_pair's_order": {"agree": 1, "disagree": 0}, "mean_difference": 0.06, "mean_absolute_difference_as_percent_of_the_mean_size": 0.8, "mean_absolute_difference_in_changes_between_members_as_percent_of_their_mean_size": 9.1}}}, {"quantity": "the adiabatic electron affinity, in eV", "methods_and_checks": ["Single points in PySCF, in a triple-zeta basis with diffuse functions (quadruple zeta for CCSD(T)), on ωB97X-D3(BJ) structures, with a shared spin–orbit shift and, unless the value is vertical, zero-point energy. A member may never have been made. Each ion has the lowest form that any start reached. Other isomers weren't searched for, and may lie lower. The check that follows covers only the members that are marked as within it. On 36 measured adiabatic electron affinities of transition metals' compounds (mostly oxides and carbonyls, with only two halides), ωB97M-V is off by a mean of 0.20 eV (9.8%), which passes the limit of 12% that was set beforehand, as do its trends."], "members": [{"member": "VCp2", "note": "The lowest form found of VCp2⁻ doesn't hold its electron in ωB97M-V."}, {"member": "VCp(OH)", "note": "In ωB97M-V the anion lies above the neutral and a free electron, so it's at best metastable.", "ωB97M-V": -0.3, "PBE0-D3(BJ)": -0.18, "r²SCAN-D4": -0.08, "B2GP-PLYP-D3(BJ)": -0.31, "CCSD(T)": -0.25}, {"member": "V(OH)2", "note": "The methods disagree on the spin of V(OH)2⁻: the quintet is lower in r²SCAN-D4, by up to 0.06 eV. The relaxed V(OH)2⁻ is taken as the triplet in every method. In ωB97M-V, V(OH)2⁻ is a mixture of spins (⟨S²⟩ is 2.24, against 2.00 for a pure triplet), and no energy is corrected for that.", "ωB97M-V": 0.29, "PBE0-D3(BJ)": 0.11, "r²SCAN-D4": 0.09, "B2GP-PLYP-D3(BJ)": 0.07, "CCSD(T)": 0.22}], "agreement": {"margin": 0.05, "all methods": {"on_each_member's_sign": {"agree": 2, "disagree": 0}, "on_each_pair's_order": {"agree": 1, "disagree": 0}}, "PBE0-D3(BJ) against ωB97M-V": {"on_each_member's_sign": {"agree": 2, "disagree": 0}, "on_each_pair's_order": {"agree": 1, "disagree": 0}, "mean_difference": -0.03, "mean_absolute_difference_as_percent_of_the_mean_size": 50.8, "mean_absolute_difference_in_changes_between_members_as_percent_of_their_mean_size": 50.8}, "r²SCAN-D4 against ωB97M-V": {"on_each_member's_sign": {"agree": 2, "disagree": 0}, "on_each_pair's_order": {"agree": 1, "disagree": 0}, "mean_difference": 0.01, "mean_absolute_difference_as_percent_of_the_mean_size": 71.2, "mean_absolute_difference_in_changes_between_members_as_percent_of_their_mean_size": 71.2}, "B2GP-PLYP-D3(BJ) against ωB97M-V": {"on_each_member's_sign": {"agree": 2, "disagree": 0}, "on_each_pair's_order": {"agree": 1, "disagree": 0}, "mean_difference": -0.115, "mean_absolute_difference_as_percent_of_the_mean_size": 39.0, "mean_absolute_difference_in_changes_between_members_as_percent_of_their_mean_size": 35.6}, "CCSD(T) against ωB97M-V": {"on_each_member's_sign": {"agree": 2, "disagree": 0}, "on_each_pair's_order": {"agree": 1, "disagree": 0}, "mean_difference": -0.01, "mean_absolute_difference_as_percent_of_the_mean_size": 20.3, "mean_absolute_difference_in_changes_between_members_as_percent_of_their_mean_size": 20.3}}}, {"quantity": "the peak of the total cross section for ionisation by electrons, in Å²", "methods_and_checks": ["The binary-encounter-Bethe (BEB) model, on PySCF's Hartree–Fock orbitals with its threshold moved to DFT's ionisation energy, or on G₀W₀'s levels from ωB97X-D3(BJ). Both have core potentials beyond Ne. On 1 measured peak cross section of a transition metal's compound, BEB on Hartree–Fock's levels is off by 0.30 Å² (2.0%), but that is too few to judge."], "members": [{"member": "VCp2", "BEB on Hartree–Fock's levels": 25.7, "BEB on G₀W₀'s levels": 29.1}, {"member": "VCp(OH)", "BEB on Hartree–Fock's levels": 16.0, "BEB on G₀W₀'s levels": 18.6}, {"member": "V(OH)2", "BEB on Hartree–Fock's levels": 7.21, "BEB on G₀W₀'s levels": 8.63}], "agreement": {"BEB on G₀W₀'s levels against BEB on Hartree–Fock's levels": {"on_each_member's_sign": {"agree": 3, "disagree": 0}, "on_each_pair's_order": {"agree": 3, "disagree": 0}, "mean_difference": 2.47, "mean_absolute_difference_as_percent_of_the_mean_size": 15.2, "mean_absolute_difference_in_changes_between_members_as_percent_of_their_mean_size": 10.7}}}, {"quantity": "the mean static electronic polarisability, in Å³", "methods_and_checks": ["ωB97M-V without its VV10 term, in PySCF, with all electrons in x2c-TZVPPall and diffuse functions. The polarisability is the electronic part alone, from the dipole in small static fields. The check that follows covers only the members that are marked as within it. On 16 measured polarisabilities (of hydrides, halides, three metallocenes and OsO4), ωB97M-V is off by a mean of 0.31 Å³ (3.6%), which passes the limit of 6% that was set beforehand, as do its trends."], "members": [{"member": "VCp2", "ωB97M-V": 19.0}, {"member": "VCp(OH)", "ωB97M-V": 12.7}, {"member": "V(OH)2", "ωB97M-V": 6.67}]}]}